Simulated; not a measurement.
{"formula": "NaCa2Si3O8(OH)", "space_group": "P-1", "property": "point defect", "of": {"defect": "Ho on Ca's site", "site": ["Ca", "2i", 0.3588, 0.4159, 0.1528]}, "method": {"name": "r²SCAN supercell at one k-point, searched from several starting structures in PBEsol, corrected for its size, and set against HSE06's band edges, with the 4f electrons of Ho held in the core, as many as Ho³⁺ has", "program": "VASP 6.6.1, with our DFT code for the band edges and the permittivity, and pydefect 0.10.1 for the correction", "known_error": "This sort of defect wasn't checked systematically, but donors' levels deeper than 0.1 eV were 0.4 eV from measured ones on average, and anion vacancies' 0.6 eV; any level at which the 4f shell of Ho gains or loses an electron is missing, and so is any charge that needs one; formation energies were 0.5 eV off for Schottky and Frenkel pairs, nearly all in halides, and a like calculation of neutral oxygen vacancies was 0.8 eV off."}, "notes": ["Charges from +1 to −1 were calculated, in a supercell of 96 atoms whose images lie 10.0 Å apart. There, at one mean-value k-point, away from Γ, VASP relaxed twelve defect structures with PBEsol, and then, with r²SCAN, the best at each charge that the defect held. A relaxation stops, often at its first step in the second functional, once it is predicted to gain under 4 meV more in the first or 8 meV in the second, and that gain is counted. One that runs out of steps may have up to 50 meV left. The size correction (after Kumagai and Oba) uses a static permittivity of 5.9 to 8.0 by axis. Of two sites it is on the one that is lowest at a charge of +1, by 0.02 eV in PBEsol. Its other charges were started only there, and on another site its levels may differ.", "This Ho has its usual valence at a charge of +1, so at −1 the last electrons may be trapped on the host's atoms beside it. Only the nearest neighbours are listed, so longer bonds may be left out. HSE06 often makes so wide a gap too narrow, by a few tenths of an eV or, in the widest, by over 2 eV, so levels may lie further from one edge or both than is given, and one just inside the true gap may be missed. The edges' error also passes into the formation energies of charged states, and of those with a shallow or localised carrier.", "The remaining notes are on the crystal's structure and ground state.", "The gap in r²SCAN is typically 20 to 30% too narrow, by our tests."], "caution": "Some of these results are doubtful; see the notes after them.", "structure": {"cell": {"a": 7.027, "b": 7.033, "c": 7.971, "alpha": 102.44, "beta": 95.27, "gamma": 90.71}, "sites": [["Na", "2i", 0.1579, 0.2444, 0.4459], ["Ca", "2i", 0.3572, 0.9049, 0.1441], ["Ca", "2i", 0.3588, 0.4159, 0.1528], ["H", "2i", 0.032, 0.1354, 0.1639], ["Si", "2i", 0.1536, 0.5466, 0.784], ["Si", "2i", 0.1637, 0.0989, 0.7797], ["Si", "2i", 0.3552, 0.7645, 0.5486], ["O", "2i", 0.0405, 0.9946, 0.1858], ["O", "2i", 0.0431, 0.3464, 0.1808], ["O", "2i", 0.1137, 0.3085, 0.7346], ["O", "2i", 0.2256, 0.5895, 0.6022], ["O", "2i", 0.2263, 0.9644, 0.5986], ["O", "2i", 0.3224, 0.6038, 0.9388], ["O", "2i", 0.3267, 0.1125, 0.936], ["O", "2i", 0.3746, 0.7132, 0.3458], ["O", "2i", 0.4461, 0.2028, 0.3296]], "relaxed_in": "r²SCAN", "starting_structure": "a measured one from the Crystallography Open Database"}, "values": {"host_band_gap_eV": 6.76, "stable_charges": [1, -1], "further_charges_may_be_stable": true, "transition_levels": [{"charges": "+1/-1", "above_valence_band_eV": 6.17, "below_conduction_band_eV": 0.59}], "formation_energy_with_fermi_level_at_valence_band_top_eV": {"+1": -3.07, "-1": 9.27}, "formation_energy_with_fermi_level_in_mid_gap_eV": 0.31, "growth_for_these_energies": {"favours_the_defect": "most", "chemical_potentials_from_elements_at_0_K_eV": {"Ho": -6.81, "Ca": -4.92}, "in_equilibrium_with": ["H₂ gas at 1000 K and 1 bar", "solid CaSiO₃ from the Materials Project", "solid SiO₂ from the Materials Project", "solid NaHoSiO₄ (structure by analogy)"]}}, "ground_state": {"method": "r²SCAN", "program": "our DFT code", "energy_above_hull_meV_per_atom": 0, "magnetic_order": "none"}, "notes_on_the_results": {"notes": ["Aligned by the mean electrostatic potential, HSE06's valence-band top lies 0.81 eV below r²SCAN's, and its conduction-band bottom 0.28 eV above r²SCAN's, whose gap is 5.66 eV with the supercell's settings. Unless it is said below, a deep level stays put while those edges move, so its depth changes by that edge's shift.", "The level (+1/−1) is where those two charges cross, but the charge 0 may be stable between them, since the search for a trapped electron found only one that has at most a quarter of its orbital on any one atom, and whose depth this method can't give. Such a carrier can still be a small polaron that one atom shares with its neighbours. By r²SCAN or r²SCAN+rVV10, with the self-interaction taken out, most that we examined had over two thirds of their orbital on seven atoms. The charge of −1 may not be stable at all, since the state at a charge of 0 may lie lower.", "At a charge of +1, it has 6 O at 2.21 to 2.34 Å, where Ca had 6 O at 2.31 to 2.43 Å. At a charge of −1, it has 6 O at 2.23 to 2.36 Å, where Ca had 6 O at 2.31 to 2.43 Å, and lies 0.3 Å off the site.", "The 4f electrons of Ho are held in the core, so any band edge, level or trapping that they would bring is left out. At a charge of −1 the extra electrons spread widely from each of the search's usual starting structures that settled in PBEsol, whose conduction band lies too low. So four distorted starting structures were relaxed again at a k-point where that band lies 0.73 eV higher. The lowest structure that kept those electrons localised was relaxed in r²SCAN at the usual k-point, and kept them there too.", "These further numbers aren't settled. At a charge of 0 the search for a trapped electron found one that is bound by 0.86 eV, but only 24% of it lies on its leading atom. The distortion that traps the electron costs 2.43 eV, so that its light would peak at 3.48 eV.", "H₂ and O₂ are taken as no richer than at 1000 K and 1 bar, and all else is at 0 K. With the Fermi level less than 3.07 eV above the valence-band top its energy is below zero, so it would form until it had pushed the Fermi level back."]}, "run_times": {"this_property": ["Our DFT code, r²SCAN single point (32 atoms, 24 k-points): 13 s on 4 vCPUs (Intel Xeon 6975P-C).", "Our DFT code, HSE06 single point with band energies (32 atoms, 18 k-points, bands at 3 k-points): 2.7 min on 16 vCPUs (AMD EPYC).", "Our DFT code, r²SCAN single point with band energies (32 atoms, 48 k-points, bands at 4 k-points): 10 s on 16 vCPUs (AMD EPYC).", "Our DFT code, r²SCAN DFPT Γ-point phonons, permittivity and Born charges with their ground state (32 atoms, 24 k-points, further k-points of its own for the field's response): 69 s on 16 vCPUs (AMD EPYC).", "pydefect, finite-size charge corrections, 19 runs: 2 to 3 s each on 4 vCPUs (AMD EPYC), summing to 48 s.", "Its runs, timed or not, include those on the perfect crystal, and any on an element, but not those behind its hull of competing phases."]}}